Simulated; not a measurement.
{"formula": "PaON", "space_group": "Pnma", "property": "refractive index and optical absorption", "method": {"name": "r²SCAN by independent particles, moved to HSE06's gap, without excitons, local fields, phonons or spin–orbit coupling", "program": "dft", "known_error": "In our tests on 54 crystals with direct gaps over 1.2 eV, it missed the refractive index measured below the gap by 3% on average, while Abbe numbers were about a quarter too high, and absorption near the edge was often only half the measured."}, "notes": ["If p, d or f levels of Pa form a band edge, spin–orbit coupling mixes them, which can brighten a weak or forbidden transition, though not one that parity forbids. r²SCAN misplaces the f levels of Pa, so the transitions from or to them are unreliable.", "The onsets share the error of HSE06's gap. In our three tests on gaps that end in an empty f level, HSE06 without spin–orbit coupling lay 0 to 1.1 eV above the measured optical gap.", "Coordinates of k are in the reciprocal axes of the conventional cell.", "The remaining notes are on the crystal's structure and ground state.", "Few compounds of Pa have been made, so a missing competing phase is likelier than usual.", "Where empty 5f levels set the gap, that in r²SCAN can be far narrower than a hybrid functional's, and we haven't tested it against measurement."], "caution": "Some of these results are doubtful; see the notes after them.", "values": {"refractive_index_at_long_wavelengths": 2.68, "electronic_permittivity": 7.18, "refractive_index_at_589_nm": 2.83, "refractive_index_at_589_nm_by_polarisation": {"along a": 2.86, "along b": 2.83, "along c": 2.81}, "birefringence_at_long_wavelengths": 0.042, "birefringence_at_589_nm": 0.051, "abbe_number": 14, "onset_of_direct_absorption_at_1_per_μm_eV": 3.43, "onset_above_band_gap_eV": 0.25, "onset_of_direct_absorption_at_10_per_μm_eV": 3.63, "direct_absorption_at_589_nm_per_μm": 0, "efficiency_of_an_ideal_solar_cell_0.5_μm_thick_by_direct_absorption_percent": 1.5}, "structure": {"cell": {"a": 7.622, "b": 3.822, "c": 5.416}, "sites": [["Pa", "4c", 0.1259, 0.25, 0.2366], ["O", "4c", 0.3818, 0.25, 0.9865], ["N", "4c", 0.3702, 0.25, 0.4864]], "relaxed_in": "r²SCAN", "starting_structure": "a calculated one from the Alexandria database"}, "ground_state": {"method": "r²SCAN", "program": "dft", "energy_above_hull_meV_per_atom": 0, "magnetic_order": "none"}, "notes_on_the_results": {"notes": ["Every transition is moved up by 1.01 eV, which makes the least direct gap 3.39 eV, as in HSE06. The band gap in HSE06 is 3.18 eV, and without phonons nothing is absorbed between the two.", "The transition across r²SCAN's least direct gap, at a point near k = (0, 0.4, 0), is weak: its Kane energy 2|p|²/m is 0.03 eV, as a mean over polarisations (0.00 along a, 0.00 along b and 0.08 along c). The first transition at that point whose mean Kane energy is 1 eV or more lies 1.40 eV higher.", "The polarisations' onsets lie close together: their spread, from where one reaches 1 per μm to where all do, is 0.06 eV.", "Up to 10 eV, the mean ε₂, smoothed by 0.1 eV, has peaks of 11 at 4.5 eV, 5.8 at 6.4 eV and 6.4 at 8.8 eV.", "Sunlight (AM1.5G) offers 1.1 mA/cm² above the band gap of 3.18 eV, of which a film 500 nm thick on a mirror, with no reflection at its front, absorbs 0.6 by direct transitions. With only the radiative loss of a perfect absorber with that gap, a film's efficiency would be 1.5%.", "Spin–orbit coupling, which is left out, narrows the least direct gap by 0.05 eV, and may move the onsets by as much."]}, "run_times": {"this_property": ["HSE06 single point with band energies (12 atoms, 72 k-points, bands at 9 k-points): 2.1 min on 16 vCPUs (AMD EPYC).", "r²SCAN single point with independent-particle optics (12 atoms, 108 k-points, 132 bands, k·p interpolation between the k-points): 70 s on 4 vCPUs (AMD EPYC).", "r²SCAN single point with independent-particle optics (12 atoms, 108 k-points, 1 k-point for the optics, 66 empty bands): 16 s on 4 vCPUs (AMD EPYC).", "Together these used 40 vCPU-minutes."]}}